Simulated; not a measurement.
{"formula": "LaHfTaN3", "space_group": "P2_1/m", "property": "band gap", "method": {"name": "HSE06, without phonons or spin–orbit coupling, but for the values that name the coupling", "program": "dft", "known_error": "In our tests HSE06 closed several narrow gaps, of up to 0.3 eV, and an optical one of 0.75 eV. A zero can also be false where the real crystal has a lower symmetry."}, "notes": ["The calculation keeps the crystal's symmetry, so it could miss a gap that needs orbitals or charges to order, or atoms to pair."], "structure": {"cell": {"a": 5.768, "b": 3.3, "c": 8.555, "beta": 103.67}, "sites": [["La", "2e", 0.145, 0.25, 0.1907], ["Hf", "2e", 0.732, 0.25, 0.451], ["Ta", "2e", 0.3784, 0.25, 0.8601], ["N", "2e", 0.0675, 0.25, 0.6518], ["N", "2e", 0.5317, 0.25, 0.6478], ["N", "2e", 0.7332, 0.25, 0.0143]], "relaxed_in": "r²SCAN", "starting_structure": "a calculated one from the Alexandria database"}, "values": {"band_gap_eV": 0.0, "band_gap_with_spin_orbit_eV": 0.0}, "ground_state": {"method": "r²SCAN", "program": "dft", "energy_above_hull_meV_per_atom": 63, "band_gap_eV": 0.0, "band_gap_with_spin_orbit_eV": 0.0, "magnetic_order": "none"}, "notes_on_the_results": {"notes": ["When HSE06 is made self-consistent with spin–orbit coupling, there is still no gap."]}, "run_times": {"this_property": ["HSE06 single point with band energies (12 atoms, 96 k-points, bands at 11 k-points): 33 s on 16 vCPUs (AMD EPYC).", "HSE06 single point (12 atoms, 96 k-points): 19 s on 16 vCPUs (AMD EPYC).", "r²SCAN+SOC single point with band energies (12 atoms, 168 k-points, with a search for the band edges over many further k-points): 33 s on 16 vCPUs (AMD EPYC).", "HSE06+SOC single point with band energies (12 atoms, 96 k-points, bands at 5 k-points): 2.4 min on 32 vCPUs (AMD EPYC).", "Together these used 98 vCPU-minutes."]}}